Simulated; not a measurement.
{"material": "Pt3Ag", "structure_type": "space group Pm-3m", "space_group": "Pm-3m (221)", "method": "Plane-wave PAW DFT, on a perfect, fully ordered crystal. r²SCAN, PBEsol and RPBE each relaxed it at 0 K within its space group, and searched its primitive cell for a lower electronic or magnetic state. Each keeps its own lattice. The main method is r²SCAN, whose lattice and moments any further method takes, with no such search. Spin–orbit coupling is left out unless it's named. Each film or square line is a flawless single crystal at 295 K, with the bulk's bands, and with walls that are assumed to scatter every electron diffusely. Grain boundaries, liners, surface states and confinement are left out, so the narrowest widths only show that model's limit. It's solved in the relaxation-time approximation, in which each state takes the transport time of the nearest patch of the Fermi surface in the bulk's full Boltzmann solution for scattering by phonons. A mean is over 192 evenly spread orientations, as for long grains in series.", "lab_check": "This model passed its lab check on elemental metals' films. With diffuse faces the main method differed from 16 measured rises in resistivity of thin single-crystal films, of 6 elemental metals and nearly all from one laboratory, by 39% on average (12 too low), where our limit for passing is 50%, and gave about half of the one magnet's. It differed from 12 less certain values by a factor of 1.5 on average. An earlier study of this model missed a stricter limit on more films. Lines are unchecked. No compound has a firm check.", "conventional_cell_by_method": {"r²SCAN": {"a_A": 3.9686}, "PBEsol": {"a_A": 3.9399}, "RPBE": {"a_A": 4.0277}}, "primitive_cell_in_r²SCAN": {"vectors_A": [[3.9686, 0.0, 0.0], [0.0, 3.9686, 0.0], [0.0, 0.0, 3.9686]], "fractional_sites": [["Pt", 0.0, 0.5, 0.5], ["Pt", 0.5, 0.0, 0.5], ["Pt", 0.5, 0.5, 0.0], ["Ag", 0.0, 0.0, 0.0]]}, "largest_difference_from_a_fuller_solution_on_the_Cartesian_axes_at_5_to_20_nm_percent": {"r²SCAN": 0.6, "PBEsol": 0.4, "RPBE": 0.6, "r²SCAN with spin–orbit coupling": 0.3}, "widths_nm": [2, 3, 4, 5, 7, 10, 15, 20, 30, 50], "mean_resistivity_uohm_cm": {"r²SCAN": {"bulk": 9.07, "film": [26.4, 21.3, 18.6, 16.9, 14.8, 13.2, 11.8, 11.1, 10.4, 9.85], "line": [45.8, 34.2, 28.2, 24.6, 20.3, 17.0, 14.4, 13.0, 11.7, 10.6]}, "PBEsol": {"bulk": 7.57, "film": [23.6, 19.0, 16.4, 14.8, 12.9, 11.4, 10.1, 9.47, 8.81, 8.29], "line": [42.3, 31.3, 25.6, 22.1, 18.1, 15.0, 12.5, 11.3, 10.0, 8.99]}, "RPBE": {"bulk": 9.88, "film": [27.5, 22.3, 19.5, 17.8, 15.7, 14.0, 12.6, 11.9, 11.2, 10.6], "line": [47.2, 35.3, 29.2, 25.5, 21.2, 17.9, 15.2, 13.8, 12.5, 11.4]}, "r²SCAN with spin–orbit coupling": {"bulk": 13.6, "film": [32.4, 26.7, 23.7, 21.8, 19.5, 17.8, 16.3, 15.6, 14.9, 14.4], "line": [52.6, 40.0, 33.6, 29.7, 25.1, 21.7, 18.9, 17.5, 16.2, 15.1]}}, "least_and_most_of_the_orientations_tried_in_r²SCAN_uohm_cm": {"film": {"5 nm": [14.1, 19.1], "10 nm": [11.9, 14.3], "20 nm": [10.6, 11.6]}, "line": {"5 nm": [20.2, 26.6], "10 nm": [15.2, 18.2], "20 nm": [12.4, 13.7]}}, "by_top_face_in_r²SCAN_uohm_cm": {"(001), with the current along [100]": {"film": {"5 nm": 15.8, "10 nm": 12.9, "20 nm": 11.1}, "line": {"5 nm": 26.3, "10 nm": 18.0, "20 nm": 13.5}}, "(001), with the current at right angles to [100]": {"film": {"5 nm": 15.8, "10 nm": 12.9, "20 nm": 11.1}, "line": {"5 nm": 26.3, "10 nm": 18.0, "20 nm": 13.5}}, "(110), with the current along [001]": {"film": {"5 nm": 19.1, "10 nm": 14.3, "20 nm": 11.6}, "line": {"5 nm": 26.6, "10 nm": 18.2, "20 nm": 13.7}}, "(110), with the current at right angles to [001]": {"film": {"5 nm": 15.3, "10 nm": 12.5, "20 nm": 10.8}, "line": {"5 nm": 20.2, "10 nm": 15.3, "20 nm": 12.4}}, "(111), with the current along [10-1]": {"film": {"5 nm": 14.1, "10 nm": 11.9, "20 nm": 10.6}, "line": {"5 nm": 20.2, "10 nm": 15.2, "20 nm": 12.4}}, "(111), with the current at right angles to [10-1]": {"film": {"5 nm": 14.1, "10 nm": 11.9, "20 nm": 10.6}, "line": {"5 nm": 24.8, "10 nm": 17.1, "20 nm": 13.0}}}, "mean_resistivity_of_a_10_nm_line": {"range_across_methods_as_percent_of_their_mean": 37.0, "over_copper's_in_the_same_functional": {"r²SCAN": 2.1, "PBEsol": 1.87, "RPBE": 2.06, "r²SCAN with spin–orbit coupling": 2.67}}, "mean_resistivity_of_a_5_nm_line": {"range_across_methods_as_percent_of_their_mean": 30.0, "over_copper's_in_the_same_functional": {"r²SCAN": 1.69, "PBEsol": 1.54, "RPBE": 1.65, "r²SCAN with spin–orbit coupling": 2.05}}, "run_times": ["r²SCAN relaxation of the crystal, with a search for lower electronic states, in the DFT code (4 atoms): 56 s on 32 vCPUs (AMD EPYC).", "PBEsol relaxation of the crystal, with a search for lower electronic states, in the DFT code (4 atoms): 66 s on 32 vCPUs (Intel Xeon).", "RPBE relaxation of the crystal, with a search for lower electronic states, in the DFT code (4 atoms): 25 s on 32 vCPUs (AMD EPYC).", "r²SCAN phonons and phonon-limited resistivity, in the DFT code (4 atoms): 657 s on 32 vCPUs (Intel Xeon).", "PBEsol phonons and phonon-limited resistivity, in the DFT code (4 atoms): 602 s on 32 vCPUs (Intel Xeon).", "RPBE phonons and phonon-limited resistivity, in the DFT code (4 atoms): 527 s on 32 vCPUs (AMD EPYC).", "r²SCAN with spin–orbit coupling phonons and phonon-limited resistivity, in the DFT code (4 atoms): 2,987 s on 32 vCPUs (AMD EPYC 9755)."]}